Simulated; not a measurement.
{"formula": "ScZr6N8", "space_group": "Fm-3m", "property": "plasma frequency and Fermi velocity", "method": {"name": "r²SCAN", "program": "The DFT code and BoltzTraP2 26.3.1", "known_error": "In our tests on 28 metals, its plasma frequencies missed the measured ones by 13% in the median and were mostly too high, most of all in the magnets Fe and FeSn, at 1.7 and 2.6 times the measured."}, "notes": ["BoltzTraP2 interpolated the bands from 4735 irreducible k-points. The sums over the Fermi surface are at 300 K, without spin–orbit coupling. The plasma frequency is Drude's, unscreened. All electrons are taken to have one mean free path λ, which isn't calculated. Correlations that make electrons heavier are left out."], "structure": {"cell": {"a": 9.078}, "sites": [["Sc", "4a", 0, 0, 0], ["Zr", "24d", 0, 0.25, 0.25], ["N", "8c", 0.25, 0.25, 0.25], ["N", "24e", 0.2407, 0, 0]], "relaxed_in": "r²SCAN", "starting_structure": "a calculated one from the Alexandria database"}, "values": {"plasma_frequency_eV": 5.39, "rms_fermi_velocity_1e5_m_per_s": 9.47, "resistivity_times_mean_free_path_1e-16_ohm_m2": 16.4}, "ground_state": {"method": "r²SCAN", "program": "dft", "energy_above_hull_meV_per_atom": 28, "magnetic_order": "none"}, "run_times": {"this_property": ["r²SCAN single point with band energies, 2 runs (15 atoms, 6×6×6 k-mesh): 11 s (bands at 22 k-points) and 11 s (bands at 47 k-points) on 4 vCPUs (AMD EPYC).", "r²SCAN single point with band energies, 14 runs (15 atoms, 6×6×6 k-mesh): from 7 s (bands at 120 k-points) to 39 s (bands at 1,578 k-points) on 16 vCPUs (AMD EPYC), summing to 4.6 min.", "BoltzTraP2, band interpolation and Boltzmann transport, 6 runs (15 atoms, 3 bands): from 7 s (256 irreducible k-points) to 45 s (1,771 irreducible k-points) on 4 vCPUs (AMD EPYC), summing to 94 s.", "BoltzTraP2, band interpolation and Boltzmann transport (15 atoms, 3 bands, 4,735 irreducible k-points): 4.4 min on 32 vCPUs (AMD EPYC).", "Together these used 3.7 vCPU-hours."]}}